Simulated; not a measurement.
{"material": "amorphous SiO₂/largely crystalline HfO₂ with an oxide layer of 50% Dy and 50% Zr, at 3.6×10¹⁴ cations/cm²", "family": "thinner and thicker dipole layers between amorphous silica and largely crystalline hafnia", "design": {"dopant": "Dy", "codopant": "Zr", "share": 50, "cations": 4}, "added_cations_1e14_per_cm2": {"Dy": 1.81, "Zr": 1.81}, "method": "Learned potentials made this structure. NEP89 quenched the two films, and PET-MAD relaxed them, and then, with every mass set to 25 u, melted the middle of the stack at 5000 K, held it at 3200 K for 4.5 ps, cooled it to 1400 K in 9 ps and then to 100 K, and relaxed it. r²SCAN in our DFT code at 500 eV (PAW, Γ point, dipole correction) then relaxed it for up to 12 steps, towards 0.12 eV/Å. Atoms tagged 0 stayed where the potentials put them, and those tagged 2 moved as one body. The undoped stacks' and crystalline oxides' values were calculated beforehand in our DFT code, with the same PAW files. A threshold shift is the vacuum step of a blank, which is the same stack with a layer of HfO₂, less this stack's. The learned potential is poor for open 4f shells, so it melted Y in place of Dy, and only the DFT relaxation tells the two apart. There Dy is trivalent, with its 4f electrons held in the core, so their levels are left out of the gap. The blank's layer has as many cations as this one. What HSE06 adds to the blank is taken from a blank with eight. No cell was tested for whether bonds still join the silica to the hafnia.", "check_against_measurements": "At this dose the method failed its check. With La, Al and Y, mean shifts from the blank were 0.165 V off, where predicting no shift gives 0.166, though the three came out in the measured order. From the stack with no layer, which wasn't the check's zero, they were 0.05 V off. The measured values were interpolated or scaled from other doses, and the other elements and quantities are unchecked at this one. Measured with Dy alone, in other stacks: about −0.25 V from a 1 nm cap, of which an unknown share reached the interface (Van Elshocht et al., Journal of Vacuum Science and Technology B 27, 209, 2009). No measured shift was compared for Zr.", "limits": "There is no silicon channel, gate metal or fixed charge, and the layer was put at the interface by hand. The potentials have no explicit long-range electrostatics. PET-MAD's energies favour large dipoles more than r²SCAN's do, so it probably exaggerates differences between layers. The slab's free faces can set its gap. The melt's height is fixed by an assumed volume for each oxide, which the added thickness mostly repeats.", "note": "This is one small glass. Its step scatters from glass to glass by 0.6 to 1.2 V, depending on the layer, so only the mean of many is a prediction. A state's shares are as our DFT code divides it among the atoms, and another division would give other shares.", "caution": "Some of these results are doubtful; see the notes after them.", "zero_of_the_shifts": "The blank only adds HfO₂ to HfO₂, which should shift nothing, yet its vacuum step lies 0.21 ± 0.05 V from that of the stack with no layer, for an unknown cause. So the zero of these shifts is unsure by about that much, and those from the blank were mostly more negative than the measured ones. This layer's mean shift is negative from the blank and positive from the stack with no layer, so the calculation doesn't show which way it moves a threshold.", "threshold_shift_of_all_cells_V": {"mean": -0.064, "standard_error": 0.065, "cells": 128, "mean_from_the_stack_with_no_layer": 0.15}, "r2SCAN": {"vacuum_step_hafnia_less_silica_eV": -1.346, "slab_gap_eV": 4.215, "highest_filled_state_shares": {"O": 0.96, "Si": 0.02, "Hf": 0.02, "Zr": 0.01, "Dy": 0.0}, "lowest_empty_state_shares": {"O": 0.42, "Si": 0.0, "Hf": 0.57, "Zr": 0.0, "Dy": 0.0}, "threshold_shift_V": -0.269, "largest_force_left_eV_per_angstrom": 0.051, "dopants": {"Dy": {"effective_coordination_number": 5.96, "oxygen_bond_angstrom": 2.312, "share_of_its_oxygens_on_Si": 0.38, "share_of_its_oxygens_on_Hf": 0.77}, "Zr": {"effective_coordination_number": 4.33, "oxygen_bond_angstrom": 2.012, "share_of_its_oxygens_on_Si": 0.44, "share_of_its_oxygens_on_Hf": 0.56}}, "Si_O_Si_bridges": 44, "oxygens_on_one_Si": 8, "O_O_bonds": 0}, "structure_from_the_learned_potentials": {"cell_angstrom": [10.5, 10.5, 28.0], "elements": "O O Si O O O O Si O O O Si O O O Si O Si Si O O O O O O O Si O Si Si O O O Si O O Si O Si O Si O O O O Si O O Si O Si O O O O Si O O Si O O Si Si O O Si Si O Si Si O O O O Hf O O O O O O O O O Hf Hf O Hf Hf O O Hf O Hf O O O Hf O Hf Hf O O O O O O Hf Hf O O O Hf Hf O O Hf O Hf O O Hf O O O Hf O O O O Hf Hf O Hf O O O Hf O O O O Hf Hf O Zr O Zr O O Dy Dy O O O", "tags": "10001001100001100100101100100110101011111001100111110011100001001111001122121112221222121112211211212121222122111212121122221221111222112111212111111111111", "positions_angstrom": [[6.385, 9.096, 9.97], [10.329, 9.98, 5.523], [3.38, 1.358, 6.226], [6.757, 5.049, 8.42], [0.644, 9.327, 10.066], [6.169, 8.656, 5.722], [4.841, 9.188, 7.905], [3.441, 8.654, 11.822], [3.696, 1.362, 15.163], [3.032, 5.545, 5.297], [8.821, 7.913, 5.598], [7.364, 7.682, 6.266], [7.902, 3.769, 6.451], [8.334, 7.483, 10.273], [3.207, 2.057, 10.464], [0.332, 0.782, 6.341], [10.494, 8.426, 7.631], [4.218, 2.066, 9.206], [10.331, 9.633, 8.72], [9.469, 2.91, 8.447], [9.178, 4.447, 10.718], [4.723, 3.605, 9.047], [4.972, 5.86, 10.302], [5.3, 0.877, 9.471], [10.488, 4.592, 6.742], [1.016, 7.548, 5.332], [10.151, 3.556, 9.801], [3.54, 8.05, 5.96], [9.413, 3.357, 6.886], [4.102, 5.736, 11.689], [10.285, 2.205, 13.844], [0.295, 0.471, 7.944], [0.097, 2.428, 10.894], [10.304, 8.426, 6.001], [3.181, 7.063, 11.663], [1.853, 0.997, 5.905], [0.529, 9.321, 11.687], [5.029, 5.713, 13.009], [3.221, 2.797, 11.905], [10.299, 7.437, 15.604], [0.365, 1.789, 12.369], [9.912, 2.078, 6.019], [6.963, 6.157, 5.962], [6.699, 4.106, 10.945], [0.845, 4.523, 9.219], [3.625, 4.202, 6.064], [1.872, 6.428, 7.463], [2.004, 9.227, 12.304], [7.712, 8.566, 9.255], [3.819, 9.324, 10.379], [5.824, 4.639, 9.677], [10.45, 0.229, 12.23], [3.558, 1.579, 7.833], [3.666, 2.724, 5.374], [3.15, 4.401, 11.638], [5.031, 9.768, 9.414], [4.566, 8.992, 12.917], [4.324, 0.111, 5.759], [2.386, 6.914, 5.979], [5.187, 4.408, 6.431], [7.48, 7.823, 7.865], [8.55, 7.538, 11.852], [4.714, 9.126, 6.303], [2.556, 3.998, 7.287], [7.568, 8.341, 12.841], [8.011, 4.473, 11.85], [4.348, 2.665, 14.456], [1.941, 2.116, 12.689], [6.7, 4.818, 6.808], [1.29, 4.928, 7.699], [10.058, 8.084, 12.154], [8.756, 9.789, 9.087], [6.412, 5.771, 22.638], [1.162, 8.525, 20.878], [1.0, 3.657, 18.182], [1.154, 5.798, 20.686], [0.498, 0.093, 16.48], [2.111, 1.971, 17.672], [9.797, 4.605, 19.02], [4.666, 8.527, 20.866], [4.665, 0.552, 20.681], [6.413, 0.521, 22.634], [3.305, 3.918, 14.627], [2.91, 5.773, 22.632], [9.915, 9.645, 21.175], [8.161, 1.808, 22.271], [1.154, 5.694, 17.462], [8.161, 7.057, 22.268], [1.146, 0.319, 18.433], [2.774, 4.487, 19.072], [8.197, 6.036, 12.404], [4.662, 1.81, 22.264], [4.661, 3.276, 20.875], [4.859, 0.237, 18.519], [6.304, 1.614, 18.197], [9.912, 8.21, 22.703], [8.268, 5.074, 16.348], [8.443, 1.144, 18.602], [6.41, 8.213, 22.69], [4.682, 5.502, 18.527], [4.662, 7.062, 22.259], [6.243, 6.769, 18.113], [6.41, 2.962, 22.699], [5.785, 7.421, 15.369], [1.158, 3.273, 20.875], [9.909, 5.768, 22.638], [8.168, 8.522, 20.878], [0.95, 5.825, 15.475], [9.907, 4.392, 21.168], [9.909, 2.96, 22.696], [6.744, 0.365, 14.367], [2.582, 6.652, 14.837], [8.054, 5.603, 18.338], [2.909, 4.393, 21.168], [9.77, 10.042, 19.021], [2.916, 8.212, 22.689], [6.715, 8.466, 17.22], [9.916, 0.52, 22.647], [9.112, 3.482, 14.994], [3.51, 7.172, 18.59], [2.91, 2.962, 22.695], [2.915, 9.645, 21.164], [8.168, 0.546, 20.69], [4.663, 5.797, 20.682], [8.598, 7.565, 17.945], [1.16, 1.809, 22.267], [2.917, 0.521, 22.632], [5.79, 2.933, 15.156], [8.061, 10.283, 17.211], [10.241, 2.018, 18.635], [6.572, 1.343, 16.049], [6.412, 4.394, 21.169], [8.159, 3.269, 20.875], [1.159, 7.059, 22.267], [7.972, 8.571, 15.566], [6.257, 9.496, 19.065], [8.159, 5.796, 20.686], [1.666, 6.953, 18.877], [6.471, 4.486, 19.065], [2.972, 10.087, 19.017], [1.158, 0.55, 20.686], [0.943, 8.529, 18.003], [6.419, 9.645, 21.164], [9.736, 8.947, 16.885], [5.377, 10.028, 16.675], [4.328, 5.821, 14.928], [8.339, 2.227, 16.406], [6.171, 9.056, 14.07], [8.063, 3.66, 13.235], [4.497, 2.434, 12.824], [1.615, 1.754, 15.423], [8.348, 6.611, 14.747], [10.028, 5.182, 14.263], [0.502, 3.624, 16.148], [4.551, 5.019, 16.69]]}, "structure_after_r2SCAN": {"cell_angstrom": [10.5, 10.5, 28.0], "elements": "O O Si O O O O Si O O O Si O O O Si O Si Si O O O O O O O Si O Si Si O O O Si O O Si O Si O Si O O O O Si O O Si O Si O O O O Si O O Si O O Si Si O O Si Si O Si Si O O O O Hf O O O O O O O O O Hf Hf O Hf Hf O O Hf O Hf O O O Hf O Hf Hf O O O O O O Hf Hf O O O Hf Hf O O Hf O Hf O O Hf O O O Hf O O O O Hf Hf O Hf O O O Hf O O O O Hf Hf O Zr O Zr O O Dy Dy O O O", "tags": "10001001100001100100101100100110101011111001100111110011100001001111001122121112221222121112211211212121222122111212121122221221111222112111212111111111111", "positions_angstrom": [[6.392, 9.096, 9.955], [10.329, 9.98, 5.523], [3.38, 1.358, 6.226], [6.757, 5.049, 8.42], [0.644, 9.349, 10.065], [6.169, 8.656, 5.722], [4.841, 9.188, 7.905], [3.411, 8.683, 11.774], [4.033, 1.726, 15.229], [3.032, 5.545, 5.297], [8.821, 7.913, 5.598], [7.364, 7.682, 6.266], [7.902, 3.769, 6.451], [8.423, 7.506, 10.182], [3.171, 2.046, 10.415], [0.332, 0.782, 6.341], [10.494, 8.426, 7.631], [4.224, 2.066, 9.194], [10.331, 9.633, 8.72], [9.469, 2.91, 8.447], [9.144, 4.536, 10.64], [4.723, 3.605, 9.047], [4.873, 5.893, 10.177], [5.316, 0.889, 9.467], [10.488, 4.592, 6.742], [1.016, 7.548, 5.332], [10.131, 3.602, 9.784], [3.54, 8.05, 5.96], [9.413, 3.357, 6.886], [3.978, 5.766, 11.542], [10.309, 2.323, 13.799], [0.295, 0.471, 7.944], [0.076, 2.498, 10.895], [10.304, 8.426, 6.001], [3.087, 7.11, 11.552], [1.853, 0.997, 5.905], [0.525, 9.362, 11.683], [4.934, 5.708, 12.838], [3.164, 2.854, 11.812], [10.254, 7.685, 15.354], [0.347, 1.83, 12.348], [9.912, 2.078, 6.019], [6.963, 6.157, 5.962], [6.652, 4.193, 10.93], [0.844, 4.541, 9.215], [3.625, 4.202, 6.064], [1.872, 6.428, 7.463], [2.002, 9.292, 12.295], [7.724, 8.596, 9.227], [3.807, 9.364, 10.345], [5.788, 4.676, 9.648], [10.426, 0.272, 12.209], [3.558, 1.579, 7.833], [3.666, 2.724, 5.374], [3.008, 4.443, 11.494], [5.041, 9.78, 9.403], [4.555, 8.978, 12.86], [4.324, 0.111, 5.759], [2.386, 6.914, 5.979], [5.187, 4.408, 6.431], [7.48, 7.823, 7.865], [8.57, 7.604, 11.761], [4.714, 9.126, 6.303], [2.556, 3.998, 7.287], [7.573, 8.518, 12.617], [7.989, 4.569, 11.777], [4.427, 3.021, 14.301], [1.947, 2.12, 12.656], [6.7, 4.818, 6.808], [1.29, 4.928, 7.699], [10.076, 8.108, 12.137], [8.751, 9.829, 9.056], [6.352, 6.071, 22.359], [1.102, 8.825, 20.598], [0.967, 3.934, 17.979], [1.093, 6.098, 20.407], [0.491, 0.419, 16.205], [2.115, 2.253, 17.48], [9.751, 4.894, 18.772], [4.606, 8.827, 20.586], [4.604, 0.852, 20.401], [6.352, 0.821, 22.354], [3.203, 4.08, 14.473], [2.849, 6.073, 22.352], [9.854, 9.945, 20.896], [8.1, 2.108, 21.991], [1.084, 5.977, 17.232], [8.101, 7.357, 21.988], [1.084, 0.603, 18.172], [2.752, 4.763, 18.807], [8.116, 6.138, 12.338], [4.602, 2.11, 21.985], [4.6, 3.576, 20.596], [4.77, 0.476, 18.226], [6.194, 1.855, 17.926], [9.852, 8.51, 22.423], [8.255, 5.269, 16.189], [8.369, 1.442, 18.28], [6.35, 8.513, 22.41], [4.633, 5.782, 18.267], [4.601, 7.362, 21.98], [6.208, 7.047, 17.897], [6.349, 3.262, 22.42], [5.861, 7.575, 15.131], [1.098, 3.573, 20.595], [9.849, 6.068, 22.359], [8.108, 8.822, 20.598], [0.914, 6.083, 15.245], [9.847, 4.692, 20.888], [9.848, 3.26, 22.416], [6.69, 0.652, 14.128], [2.562, 6.898, 14.609], [8.006, 5.884, 18.124], [2.848, 4.693, 20.888], [9.714, 10.335, 18.732], [2.855, 8.512, 22.409], [6.709, 8.741, 17.01], [9.855, 0.82, 22.367], [9.116, 3.65, 14.87], [3.442, 7.445, 18.28], [2.849, 3.262, 22.415], [2.855, 9.945, 20.884], [8.107, 0.846, 20.41], [4.603, 6.097, 20.403], [8.583, 7.822, 17.629], [1.1, 2.109, 21.987], [2.856, 0.821, 22.352], [5.898, 3.387, 14.866], [8.003, 10.523, 16.957], [10.19, 2.307, 18.373], [6.377, 1.647, 15.781], [6.352, 4.694, 20.89], [8.098, 3.569, 20.596], [1.098, 7.359, 21.987], [7.942, 8.866, 15.28], [6.19, 9.764, 18.801], [8.099, 6.096, 20.406], [1.606, 7.278, 18.604], [6.414, 4.755, 18.797], [2.898, 10.331, 18.754], [1.097, 0.85, 20.406], [0.892, 8.834, 17.708], [6.358, 9.945, 20.885], [9.711, 9.264, 16.569], [5.336, 10.204, 16.411], [4.334, 6.136, 14.717], [8.218, 2.455, 16.264], [6.248, 9.295, 13.881], [8.098, 3.719, 13.12], [4.479, 2.601, 12.708], [1.774, 2.106, 15.256], [8.29, 6.801, 14.639], [9.973, 5.371, 14.101], [0.516, 3.856, 15.957], [4.487, 5.267, 16.438]]}, "notes_on_the_results": {"known_limit": "Where our DFT code holds a lanthanide's 4f shell in the core, it uses pslibrary's PAW files with an added f projector. That projector was set by agreement with VASP, so a repeat in VASP isn't wholly independent. "}, "run_times": ["melt and quench of 2 cells with the learned potential PET-MAD, 64 runs (155 atoms): 1,913 to 5,503 s each on 4 vCPUs (AMD EPYC, Intel Xeon).", "r²SCAN relaxation in our DFT code, 128 runs (155 atoms): 96 to 713 s each on 16 vCPUs (AMD EPYC, Intel Xeon).", "HSE06 single point in our DFT code, 4 runs (155 atoms): 552 to 812 s each on 16 vCPUs (AMD EPYC)."]}